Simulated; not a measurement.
{"formula": "LiCl", "space_group": "Fm-3m", "property": "the optical frequencies, with the atoms that move in each", "method": {"name": "lattice dynamics at Γ, starting from the crystal as relaxed in LAK", "program": "VASP 6.6.1", "run_in": "LAK", "as_run": ["VASP calculated the vibrations at Γ from displacements in LAK, for the relaxed crystal."], "in_general": "The harmonic frequencies at the zone centre of the primitive cell are calculated in the ground state's own method and magnetic order, for a metal or an insulator. They leave out the longitudinal shift, anharmonicity and the rest of the zone, so they can't show that a crystal is stable. Against 15 or more crystals' measurements, r²SCAN's and HSE06's highest frequency was typically 2 or 3% off, more if soft. Our DFT code gives the force constants, or VASP the forces on displaced atoms, from which our own scripts take them. The scripts impose the crystal's symmetry and the acoustic sum rule, and find the modes."}, "notes": ["VASP calculated the vibrations at Γ from displacements in LAK, for the relaxed crystal."], "values": {"lowest_optical_vibration_at_Γ_in_cm⁻¹": 183, "highest_vibration_at_Γ_without_the_longitudinal_shift_in_cm⁻¹": 183}, "structure": {"cell": {"a": 5.139}, "sites": [["Li", "4a", 0, 0, 0], ["Cl", "4b", 0.5, 0.5, 0.5]], "relaxed_in": "LAK", "starting_structure": "a measured one from the Crystallography Open Database"}, "notes_on_the_results": {"notes": ["Optical vibrations at Γ in cm⁻¹: 183 (×3). Its kinetic energy is 84% Li and 16% Cl. In a polar crystal these are the transverse frequencies.", "Each element's frequency in cm⁻¹, if one of its atoms moved in every primitive cell, all in step, with the other atoms held, as a root mean square over sites and directions: Li 167 and Cl 74. That leaves out the forces between an atom and its own copies, the nearest 3.6 Å away, so an atom that moved alone could be far faster. The root mean square of all the frequencies at Γ, with the three acoustic ones as zero, is 129 cm⁻¹."]}, "run_times": {"this_calculation": ["VASP, LAK forces in one displaced cell for Γ phonons, 4 runs (2 atoms, 7×7×7 k-mesh): 18 to 26 s each on 16 vCPUs (AMD EPYC), summing to 88 s."]}}